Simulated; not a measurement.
{"formula": "C3H13Cl2N3OPt", "space_group": "P-1", "property": "electric field gradients and quadrupole couplings", "method": {"name": "r²SCAN+rVV10", "program": "dft", "known_error": "In our tests on 74 crystals, 83 quadrupole couplings of various elements lay typically 10% from the measured ones, and within 25% four times in five, though small ones can be far off."}, "notes": ["The gradients are for atoms at rest. Vzz is the tensor's principal value of largest size. A coupling is the size of eQVzz/h, for the isotope's tabulated quadrupole moment Q (Stone, IAEA, INDC(NDS)-0833, 2021). A site's number counts its element's sites in the structure's order.", "Spin–orbit coupling is left out, which can move the gradients at and beside Pt. In our tests it moved some heavy elements' by next to nothing, and Bi's in Bi₂Se₃ by over half.", "Our tests had no ²H, and no ¹⁴N in a molecule. Where water or a CH₃, NH₃ or NH₄ group turns, a measured coupling is an average, and can be far smaller.", "The remaining notes are on the crystal's structure and ground state.", "In a crystal of molecules, the gap in r²SCAN+rVV10 was typically 35 to 45% narrower than by G₀W₀ in our tests."], "structure": {"cell": {"a": 6.196, "b": 6.629, "c": 11.42, "alpha": 105.38, "beta": 96, "gamma": 97.48}, "sites": [["N", "2i", 0.0437, 0.2497, 0.4969], ["N", "2i", 0.2467, 0.7001, 0.8978], ["N", "2i", 0.4372, 0.8546, 0.1582], ["H", "2i", 0.0627, 0.178, 0.3135], ["H", "2i", 0.1014, 0.8391, 0.3617], ["H", "2i", -0.0021, 0.5674, 0.3305], ["H", "2i", 0.1428, 0.7939, 0.9398], ["H", "2i", 0.1751, 0.5462, 0.8848], ["H", "2i", 0.2442, 0.6789, 0.4355], ["H", "2i", 0.2579, 0.7267, 0.814], ["H", "2i", 0.3123, 0.1361, 0.5707], ["H", "2i", 0.3105, 0.9361, 0.15], ["H", "2i", 0.352, 0.4142, 0.5894], ["H", "2i", 0.3548, 0.2348, 0.4428], ["H", "2i", 0.3831, 0.725, 0.1864], ["H", "2i", 0.4411, 0.0456, 0.7768], ["Pt", "2i", 0.4464, 0.2486, 0.0048], ["C", "2i", 0.0526, 0.7948, 0.6192], ["C", "2i", 0.0831, 0.7069, 0.4022], ["C", "2i", 0.2794, 0.259, 0.5266], ["O", "2i", 0.2518, 0.8029, 0.6514], ["Cl", "2i", 0.0981, 0.1922, 0.8921], ["Cl", "2i", 0.3171, 0.3678, 0.1904]], "relaxed_in": "r²SCAN+rVV10", "starting_structure": "a measured one from the Crystallography Open Database"}, "values": {"sites": {"N1": {"Vzz_1e21_V_per_m2": -7.56, "asymmetry": 0.12, "isotope": "14N", "quadrupole_coupling_size_MHz": 3.73, "highest_NQR_line_MHz": 2.91}, "N2": {"Vzz_1e21_V_per_m2": -1.76, "asymmetry": 0.1, "isotope": "14N", "quadrupole_coupling_size_MHz": 0.871, "highest_NQR_line_MHz": 0.674}, "N3": {"Vzz_1e21_V_per_m2": -1.96, "asymmetry": 0.3, "isotope": "14N", "quadrupole_coupling_size_MHz": 0.97, "highest_NQR_line_MHz": 0.801}, "H1": {"Vzz_1e21_V_per_m2": 2.47, "asymmetry": 0.08, "isotope": "2H", "quadrupole_coupling_size_MHz": 0.171, "highest_NQR_line_MHz": 0.132}, "H2": {"Vzz_1e21_V_per_m2": 2.75, "asymmetry": 0.08, "isotope": "2H", "quadrupole_coupling_size_MHz": 0.19, "highest_NQR_line_MHz": 0.146}, "H3": {"Vzz_1e21_V_per_m2": 2.8, "asymmetry": 0.06, "isotope": "2H", "quadrupole_coupling_size_MHz": 0.193, "highest_NQR_line_MHz": 0.148}, "H4": {"Vzz_1e21_V_per_m2": 3.31, "asymmetry": 0.03, "isotope": "2H", "quadrupole_coupling_size_MHz": 0.229, "highest_NQR_line_MHz": 0.173}, "H5": {"Vzz_1e21_V_per_m2": 3.19, "asymmetry": 0.05, "isotope": "2H", "quadrupole_coupling_size_MHz": 0.22, "highest_NQR_line_MHz": 0.168}, "H6": {"Vzz_1e21_V_per_m2": 2.79, "asymmetry": 0.05, "isotope": "2H", "quadrupole_coupling_size_MHz": 0.193, "highest_NQR_line_MHz": 0.147}, "H7": {"Vzz_1e21_V_per_m2": 3.07, "asymmetry": 0.04, "isotope": "2H", "quadrupole_coupling_size_MHz": 0.212, "highest_NQR_line_MHz": 0.161}, "H8": {"Vzz_1e21_V_per_m2": 2.68, "asymmetry": 0.08, "isotope": "2H", "quadrupole_coupling_size_MHz": 0.185, "highest_NQR_line_MHz": 0.142}, "H9": {"Vzz_1e21_V_per_m2": 3.37, "asymmetry": 0.03, "isotope": "2H", "quadrupole_coupling_size_MHz": 0.233, "highest_NQR_line_MHz": 0.176}, "H10": {"Vzz_1e21_V_per_m2": 2.63, "asymmetry": 0.08, "isotope": "2H", "quadrupole_coupling_size_MHz": 0.182, "highest_NQR_line_MHz": 0.14}, "H11": {"Vzz_1e21_V_per_m2": 2.68, "asymmetry": 0.08, "isotope": "2H", "quadrupole_coupling_size_MHz": 0.185, "highest_NQR_line_MHz": 0.143}, "H12": {"Vzz_1e21_V_per_m2": 3.19, "asymmetry": 0.05, "isotope": "2H", "quadrupole_coupling_size_MHz": 0.221, "highest_NQR_line_MHz": 0.168}, "H13": {"Vzz_1e21_V_per_m2": 3.07, "asymmetry": 0.05, "isotope": "2H", "quadrupole_coupling_size_MHz": 0.212, "highest_NQR_line_MHz": 0.162}, "Pt": {"Vzz_1e21_V_per_m2": null}, "C1": {"Vzz_1e21_V_per_m2": 3.6, "asymmetry": 0.62}, "C2": {"Vzz_1e21_V_per_m2": 3.16, "asymmetry": 0.17}, "C3": {"Vzz_1e21_V_per_m2": 3.33, "asymmetry": 0.1}, "O": {"Vzz_1e21_V_per_m2": -13.4, "asymmetry": 0.42, "isotope": "17O", "quadrupole_coupling_size_MHz": 8.31, "highest_NQR_line_MHz": 2.41}, "Cl1": {"Vzz_1e21_V_per_m2": 16.9, "asymmetry": 0.2, "Vzz_axis": "towards a neighbouring Pt", "isotope": "35Cl", "quadrupole_coupling_size_MHz": 33.3, "highest_NQR_line_MHz": 16.8}, "Cl2": {"Vzz_1e21_V_per_m2": 17.3, "asymmetry": 0.24, "Vzz_axis": "towards a neighbouring Pt", "isotope": "35Cl", "quadrupole_coupling_size_MHz": 34.3, "highest_NQR_line_MHz": 17.3}}}, "ground_state": {"method": "r²SCAN+rVV10", "program": "dft", "energy_above_hull_meV_per_atom": 129, "magnetic_order": "none"}, "notes_on_the_results": {"notes": ["In 10²¹ V/m², Vzz comes out as −5.83 (asymmetry 0.12) at Pt. That isn't given as a value, since it's what is left of large parts that cancel, on which our codes have disagreed.", "By Löwdin's projections, Cl1's p orbital along the axis of Vzz holds 1.66 electrons, and the two across it 1.94 each on average; Cl2's p orbital along the axis of Vzz holds 1.65 electrons, and the two across it 1.94 each on average. These counts move charge from anions to cations, so they compare only between sites with like neighbours, and to about 0.03 electron. In our tests such counts followed large changes of a gradient, but not always those of about 10%."]}, "run_times": {"this_property": ["r²SCAN+rVV10 single point with electric field gradients (46 atoms, 108 k-points): 16 s on 16 vCPUs (AMD EPYC).", "r²SCAN+rVV10 single point (46 atoms, 108 k-points): 25 s on 16 vCPUs (AMD EPYC).", "Together these used 11 vCPU-minutes."]}}